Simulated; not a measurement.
{"formula": "Tb4CoCd", "space_group": "F-43m", "property": "phonon-limited electrical resistivity", "method": {"name": "Harmonic phonons and their coupling to the electrons by linear response in r²SCAN, without spin–orbit coupling, and then the Boltzmann equation, whose result our own script scales to the converged plasma energy", "program": "our DFT code", "known_error": "In our tests it gave 0.35 to 1.6 times the measured resistivities of 37 compounds, and typically 0.85 times, but no crystal in those tests has 4f moments."}, "notes": ["The mesh of phonons stands for a supercell 13 Å wide. The electrons' smearing of 0.4 eV, with which the phonons were calculated, can hide a weak charge-density wave. For the sums over the Fermi surface, the phonons and their coupling were interpolated onto a much denser mesh.", "Spin fluctuations are left out, and if they are strong here they would add to the resistivity. The 4f moments of Tb, which would scatter the carriers too, are left out.", "In our tests on 20 superconductors, λ in r²SCAN was typically 1.5 times the value inferred from experiment.", "The remaining notes are on the crystal's structure and ground state.", "Tb is calculated as trivalent, with its 4f electrons held in the core, so their moment and levels are left out. Its PAW file is pslibrary's, regenerated with an added f projector that was set by agreement with VASP."], "caution": "Some of these results are doubtful; see the notes after them.", "values": {"resistivity_300K_microohm_cm": 160, "resistivity_rise_300K_percent_per_K": 0.34, "resistivity_77K_microohm_cm": 34, "resistivity_of_8nm_wire_along_best_of_three_axes_300K_microohm_cm": 200, "current_weighted_mean_free_path_300K_nm": 2.2, "drude_lifetime_300K_fs": 8.6, "electronic_thermal_conductivity_by_wiedemann_franz_300K_W_per_m_K": 4.6, "plasma_energy_eV": 1.9, "root_mean_square_fermi_speed_1e6_m_per_s": 0.23, "states_of_both_spins_at_fermi_level_per_eV_per_atom": 0.66, "electron_phonon_coupling_lambda": 0.5, "transport_electron_phonon_coupling": 0.51, "phonon_energy_below_which_half_of_the_transport_coupling_lies_meV": 8.8, "phonon_energy_below_which_half_of_the_resistivity_at_77K_lies_meV": 8.2}, "structure": {"cell": {"a": 13.395}, "sites": [["Tb", "16e", 0.0965, 0.0965, 0.0965], ["Tb", "24f", 0.3109, 0, 0], ["Tb", "24g", 0.5613, 0.25, 0.25], ["Co", "16e", 0.8905, 0.8905, 0.8905], ["Cd", "16e", 0.3297, 0.3297, 0.3297]], "relaxed_in": "r²SCAN", "starting_structure": "a calculated one from the Materials Project"}, "ground_state": {"method": "r²SCAN", "program": "our DFT code", "energy_above_hull_meV_per_atom": 0, "magnetic_order_without_4f_moments": "none"}, "notes_on_the_results": {"notes": ["In μΩ cm, the resistivity is 1207 times the transport coupling, λ_tr, over the square of the plasma energy in eV, times 0.99 for how fully 300 K excites the phonons, and times 0.93 for the rest: the current favours the states that scatter least, and the bands change within kT of the Fermi level. The rise with temperature and the value at 77 K are by Ziman's formula, which at 77 K lay 10 to 80% above the full Boltzmann equation in our tests.", "The mean free path is so short that a real crystal's resistivity would begin to saturate, below the value given. The wire is a square one along an edge of the cubic cell, whose walls scatter every electron diffusely. Wires in other directions may differ: in our two tests on cubic metals, they gave up to 7% more in NiAl, and about twice as much in ReO₃.", "The mean free path isn't scaled to the converged plasma energy, and its convergence with the mesh for the Fermi surface wasn't checked. With an eighth of the points on the mesh for the Fermi surface, the resistivity comes out 6% higher, and the wire's differs by 2%. That is usually mostly the coarser mesh's own error, and no error bar. The density of states on the mesh for the Fermi surface is 5% above the converged one, so λ is probably about as much too high. The figure that is given for the states at the Fermi level is the converged one, and not the mesh's. The phonons' own mesh wasn't refined. At q = (0.5, 0.5, 0.5) in the reciprocal axes of the cell that is given, where a distortion would double the primitive cell, the phonons are merely interpolated, so an instability there could be missed."]}, "run_times": {"this_property": ["Our DFT code, r²SCAN single point (24 atoms, 16 k-points): 20 s on 4 vCPUs (Intel Xeon).", "Our DFT code, r²SCAN single point (24 atoms, 6×6×6 k-mesh): 72 s on 16 vCPUs (Intel Xeon).", "Our DFT code, r²SCAN relaxation (24 atoms, 4×4×4 k-mesh, 2 steps): 24 s on 16 vCPUs (Intel Xeon).", "Our DFT code, r²SCAN DFPT electron–phonon coupling with its ground state, Boltzmann resistivity and Eliashberg equations (24 atoms, 32 k-points, 4-point q-mesh, 864-point fine k- and q-mesh): 8.1 h on 60 vCPUs (Intel Xeon).", "Together these used 489 vCPU-hours."]}}